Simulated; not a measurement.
{"formula": "Pd3Pb", "space_group": "Pm-3m", "property": "relaxed structure and ground state", "method": {"name": "OFR2", "program": "VASP 6.6.1", "in_general": "The crystal is relaxed with density functional theory in VASP, a plane-wave PAW code, using OFR2, a meta-GGA functional that takes the density's Laplacian in place of the orbitals' kinetic energy, with spin. DFT starts from a learned potential's guess (PET-MAD or PET-OMat) where that lies near the starting structure, and from the starting structure too where the guess goes far. A few collinear magnetic orders are tried wherever a moment survives, and the relaxation keeps the starting symmetry unless such an order lowers it. All this is at 0 K, for perfectly ordered crystals, without zero-point energy, spin–orbit coupling, a Hubbard U or long-range dispersion forces. VASP gives the energies, forces and stresses, and our own optimiser moves the atoms and the cell, with the stress corrected for the finite cutoff. In our tests 14 of 17 magnets with up to four atoms gave a result, for 4 to 38 core-hours each, and most larger ones hadn't after three hours on 16 CPUs. Its stress missed its energy's slope by enough to move the volumes of elemental H, Mn and Fe by 4 to 5%, and its forces on Zr were noisy by up to 0.08 eV/Å. Two elements that it doesn't take here converged in it to energies that seem too low by over 0.1 eV per atom, and a compound could do the same.", "caveats": ["In our tests this functional took one or more elements, which it isn't run on, to energies that seem too low by over 0.1 eV per atom. A compound could do the same."]}, "values": {"volume_Å3_per_atom": 16.56, "density_g_per_cm3": 13.2, "formation_energy_eV_per_atom": -0.301, "band_gap_eV": 0.0, "magnetic_order": "none"}, "structure": {"cell": {"a": 4.046}, "sites": [["Pd", "3c", 0, 0.5, 0.5], ["Pb", "1a", 0, 0, 0]], "relaxed_in": "OFR2", "starting_structure": "a measured one from the Crystallography Open Database", "before_relaxation": {"space_group": "Pm-3m", "cell": {"a": 4.014}, "sites": [["Pd", "3c", 0, 0.5, 0.5], ["Pb", "1a", 0, 0, 0]]}}, "measured": ["Measured at an unlisted temperature: a = 4.014 Å (Zeitschrift für Metallkunde 37, 137, 1946; COD 1538795). Cells that old were often given in kX units, and so may be 0.2% too short. The relaxed volume is 2.4% larger."], "notes_on_the_results": {"notes": ["Relaxed Pd₃Pb: space group Pm-3m, 4 atoms in the primitive cell, 16.56 Å³ per atom, 13.20 g/cm³", "Neighbours: Pd has 8 Pd at 2.86 Å and 4 Pb at 2.86 Å [cuboctahedron]. Pb has 12 Pd at 2.86 Å [cuboctahedron].", "Formation energy: −0.301 eV per atom, from fcc Pd (space group Fm-3m, ferromagnetic in OFR2, unlike the real metal) and fcc Pb (space group Fm-3m).", "Magnetism: no moments. No lower state came from starting with parallel spins.", "Band gap (OFR2): none, as the valence and conduction bands overlap, by at least 0.50 eV. The density of states at the Fermi level, averaged over about 0.1 eV, is 0.20 per eV per atom."]}, "run_times": {"this_calculation": ["VASP, OFR2 single point, 3 runs (4 atoms, light settings): from 49 s (500 k-points) to 71 s (500 k-points, spin-polarised) on 4 vCPUs, summing to 3.1 min.", "The learned potential PET-OMat, finite-difference Hessian to precondition DFT's relaxation, 2 runs (4 atoms): 7 to 11 s each on 4 vCPUs (AMD EPYC).", "VASP, OFR2 relaxation (4 atoms, 250 k-points, 3 steps): 2.0 min on 4 vCPUs (AMD EPYC).", "VASP, OFR2 relaxation (4 atoms, 13×13×13 k-mesh, 3 steps): 2.8 min on 16 vCPUs (AMD EPYC).", "VASP, OFR2 single point with band energies (4 atoms, 686 k-points, bands at 300 k-points): 4.8 min on 4 vCPUs (AMD EPYC).", "Together these used 85 vCPU-minutes."]}}